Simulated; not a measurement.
{"formula": "Ba2SrAs4", "space_group": "Fdd2", "property": "point defect", "of": {"defect": "C on As's site", "site": ["As", "16b", 0.0819, 0, 0.0145]}, "method": {"name": "r²SCAN+rVV10 supercell at one k-point, searched from several starting structures in PBEsol, corrected for its size, and set against HSE06's band edges", "program": "VASP 6.6.1, with our DFT code for the band edges and the permittivity, and pydefect 0.10.1 for the correction", "known_error": "Twenty-four acceptors' levels were 0.26 eV from measured ones on average, and mostly too deep; formation energies were 0.5 eV off for Schottky and Frenkel pairs, nearly all in halides, and a like calculation of neutral oxygen vacancies was 0.8 eV off."}, "caution": "Some of these results are doubtful; see the notes after them.", "values": {"host_band_gap_eV": 1.18, "stable_charges": [1, 0, -1], "transition_levels": [{"charges": "+1/0", "above_valence_band_eV": 0.75, "below_conduction_band_eV": 0.43}, {"charges": "0/-1", "above_valence_band_eV": 1.02, "below_conduction_band_eV": 0.16}], "formation_energy_with_fermi_level_at_valence_band_top_eV": {"+1": 2.63, "0": 3.38, "-1": 4.41}, "formation_energy_with_fermi_level_in_mid_gap_eV": 3.22, "growth_for_these_energies": {"favours_the_defect": "most", "chemical_potentials_from_elements_at_0_K_eV": {"C": 0.0, "As": -0.36}, "in_equilibrium_with": ["the phases into which the crystal would decompose, in its place", "elemental C", "solid Sr₃As₄ from the Materials Project", "solid SrAs from the Materials Project"]}, "unpaired_electrons": {"+1": 0, "0": 1, "-1": 0}, "capture_of_a_carrier": {"charge_before": -1, "captures": "hole", "zero_phonon_line_eV": 1.02, "relaxation_energy_eV": 0.34, "mean_phonon_energy_meV": 26, "huang_rhys_factor": 13.1, "classical_barrier_to_nonradiative_capture_eV": 0.34, "emission_peak_if_radiative_eV": 0.68, "emission_width_at_300_K_eV": 0.33}}, "structure": {"cell": {"a": 15.409, "b": 18.753, "c": 6.078}, "sites": [["Ba", "16b", -0.0008, 0.168, 0], ["Sr", "8a", 0, 0, 0.5172], ["As", "16b", 0.0819, 0, 0.0145], ["As", "16b", 0.0943, 0.3287, 0.9967]], "relaxed_in": "r²SCAN+rVV10", "starting_structure": "a calculated one, made by putting other elements into a structure from the Materials Project or the Crystallography Open Database and relaxing it with the learned potential PET-OMat"}, "ground_state": {"method": "r²SCAN+rVV10", "program": "our DFT code", "energy_above_hull_meV_per_atom": 7, "magnetic_order": "none"}, "notes_on_the_results": {"notes": ["Charges from +1 to −1 were calculated, in a supercell of 56 atoms whose images lie 12.2 Å apart. There, at one mean-value k-point, away from Γ, VASP relaxed ten defect structures with PBEsol, and then, with r²SCAN+rVV10, the best at each charge that the defect held. A relaxation stops, often at its first step in the second functional, once it is predicted to gain under 4 meV more in the first or 8 meV in the second, and that gain is counted. One that runs out of steps may have up to 50 meV left. The size correction (after Kumagai and Oba) uses a static permittivity of 13.5 to 18.7 by axis. Of two sites it is on the one that is lowest at a charge of −1, by 0.37 eV in PBEsol. Its other charges were started only there, and on another site its levels may differ.", "Aligned by the mean electrostatic potential, HSE06's valence-band top lies 0.22 eV below r²SCAN+rVV10's, and its conduction-band bottom 0.19 eV above r²SCAN+rVV10's, whose gap is 0.77 eV with the supercell's settings. Unless it is said below, a deep level stays put while those edges move, so its depth changes by that edge's shift.", "At a charge of −1, it has 2 As at 1.97 to 2.05 Å, where As had 2 As at 2.47 to 2.52 Å, and lies 0.3 Å off the site. At a charge of 0, with one unpaired electron and 52% of the atoms' spin on one C, it has 2 As at 1.93 Å, where As had 2 As at 2.47 to 2.52 Å, and lies 0.6 Å off the site. At a charge of +1, it has 2 As at 1.87 Å, where As had 2 As at 2.47 to 2.52 Å, and lies 0.7 Å off the site.", "These energies put the crystal 7 meV per atom above its competing phases of other formulas, which is within the functional's error, so it is taken as level with them, which narrows the chemical potentials' range or fixes them.", "At a charge of −1 the defect can capture a hole from the valence-band top, which frees 1.02 eV. The atoms then move, by 3.8 amu^½ Å in mass-weighted distance, and give 0.34 eV to phonons, so the emission peaks at 0.68 eV. Of that relaxation, 0.08 eV is the correction for the cell's size, mostly for the ions' polarisation beyond it. The motion and its forces are only those within the cell. By the forces that set off that motion, the phonons' mean energy is 26 meV, and so the Huang–Rhys factor is 13. That makes the band 0.22 eV wide at half its height in the cold, and 0.33 eV at 300 K. The two states' parabolas cross 0.34 eV up, which is the classical barrier to capture without light. Any error in HSE06's gap passes into these energies. Stiff modes rule the phonons' mean energy, so the Huang–Rhys factor is a lower bound. In our tests in GaN, this method's emission peaks were 0.15 to 0.9 eV too low.", "The level (0/−1) lies inside r²SCAN's own conduction band, and would leave the gap if it moved with that edge to HSE06's. Only the nearest neighbours are listed, so longer bonds may be left out.", "The remaining notes are on the crystal's structure and ground state.", "At its size, the gap in r²SCAN+rVV10 is typically 20 to 40% too narrow, by our tests, and can be under half the real one."]}, "run_times": {"this_property": ["Our DFT code, r²SCAN single point, 2 runs (14 atoms): 17 s (24 k-points) and 42 s (96 k-points) on 4 vCPUs (AMD EPYC).", "Our DFT code, r²SCAN single point with band energies (14 atoms, 48 k-points, bands at 88 k-points): 30 s on 16 vCPUs (AMD EPYC).", "Our DFT code, r²SCAN single point with band energies (14 atoms, 48 k-points, bands at 4 k-points): 28 s on 4 vCPUs (AMD EPYC).", "Our DFT code, HSE06 single point with band energies (14 atoms, 45 k-points, bands at 2 k-points): 4.7 min on 16 vCPUs (AMD EPYC).", "Our DFT code, r²SCAN single point with band energies (14 atoms, 75 k-points, bands at 4 k-points): 45 s on 4 vCPUs (Intel Xeon).", "Our DFT code, r²SCAN DFPT Γ-point phonons, permittivity and Born charges with their ground state (14 atoms, 48 k-points, further k-points of its own for the field's response): 2.4 min on 16 vCPUs (AMD EPYC).", "pydefect, finite-size charge corrections, 21 runs: 2 to 3 s each on 4 vCPUs, summing to 48 s.", "Its runs, timed or not, include those on the perfect crystal, and any on an element, but not those behind its hull of competing phases."]}}